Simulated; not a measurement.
{"formula": "Ca2Ge3O8", "space_group": "C2/m", "property": "point defect", "of": {"defect": "interstitial Ge"}, "method": {"name": "r²SCAN supercell at one k-point, searched from several starting structures in PBEsol, relaxed in VASP, given its energies by single points in our DFT code, corrected for its size, and set against HSE06's band edges", "program": "VASP 6.6.1 for the supercells' structures, with our DFT code for their energies, our DFT code for the band edges and the permittivity, and pydefect 0.10.1 for the correction", "known_error": "This sort of defect wasn't checked systematically, but donors' levels deeper than 0.1 eV were 0.4 eV from measured ones on average, and anion vacancies' 0.6 eV; formation energies were 0.5 eV off for Schottky and Frenkel pairs, nearly all in halides, and a like calculation of neutral oxygen vacancies was 0.8 eV off. All those tests but the oxygen vacancies' had VASP's energies for the supercells, and not our DFT code's. The cells weren't relaxed again in our DFT code, which would usually change the energies only slightly."}, "notes": ["Charges from +4 to −2 were calculated, in a supercell of 78 atoms whose images lie 9.8 Å apart. There, at one mean-value k-point, away from Γ, VASP relaxed 26 defect structures with PBEsol, and then, with r²SCAN, the best at each charge that the defect held. A relaxation stops, often at its first step in the second functional, once it is predicted to gain under 4 meV more in the first or 8 meV in the second, and that gain is counted. One that runs out of steps may have up to 50 meV left. The size correction (after Kumagai and Oba) uses a static permittivity of 8.2 to 12.4 by axis.", "The remaining notes are on the crystal's structure and ground state.", "The gap in r²SCAN is typically 20 to 30% too narrow, by our tests."], "caution": "Some of these results are doubtful; see the notes after them.", "structure": {"cell": {"a": 11.143, "b": 5.88, "c": 4.92, "beta": 110.17}, "sites": [["Ca", "4i", 0.2771, 0, 0.8354], ["Ge", "2a", 0, 0, 0], ["Ge", "4h", 0, 0.2642, 0.5], ["O", "4i", 0.0972, 0, 0.4031], ["O", "4i", 0.3948, 0, 0.5387], ["O", "8j", 0.0983, 0.2205, 0.8899]], "relaxed_in": "r²SCAN", "starting_structure": "a calculated one from the Open Quantum Materials Database"}, "values": {"host_band_gap_eV": 5.06, "stable_charges": [4, 2, 1, -2], "further_charges_may_be_stable": true, "transition_levels": [{"charges": "+4/+2", "above_valence_band_eV": 2.94, "below_conduction_band_eV": 2.12}, {"charges": "+2/+1", "above_valence_band_eV": 3.52, "below_conduction_band_eV": 1.54}, {"charges": "+1/-2", "above_valence_band_eV": 4.18, "below_conduction_band_eV": 0.88}], "formation_energy_with_fermi_level_at_valence_band_top_eV": {"+4": -7.88, "+2": -2.0, "+1": 1.52, "0": 5.73, "-1": 9.93, "-2": 14.06}, "formation_energy_with_fermi_level_in_mid_gap_eV": 2.24, "growth_for_these_energies": {"favours_the_defect": "most", "chemical_potentials_from_elements_at_0_K_eV": {"Ge": 0.0}, "in_equilibrium_with": ["the phases into which the crystal would decompose, in its place", "elemental Ge"]}, "opposite_growth": {"chemical_potentials_from_elements_at_0_K_eV": {"Ge": -3.4}, "in_equilibrium_with": ["the phases into which the crystal would decompose, in its place", "O₂ gas at 1000 K and 1 bar", "solid CaGe₂O₅ from the Materials Project", "solid CaGeO₃ from the Materials Project"], "adds_to_formation_energy_eV": 3.4}, "unpaired_electrons": {"+4": 0, "+2": 0, "+1": 1, "-2": 0}}, "ground_state": {"method": "r²SCAN", "program": "our DFT code", "energy_above_hull_meV_per_atom": 18, "magnetic_order": "none"}, "notes_on_the_results": {"notes": ["Aligned by the mean electrostatic potential, HSE06's valence-band top lies 0.85 eV below r²SCAN's, and its conduction-band bottom 0.35 eV above r²SCAN's, whose gap is 3.87 eV with the supercell's settings. Unless it is said below, a deep level stays put while those edges move, so its depth changes by that edge's shift.", "The formation energies and levels are from single points in our DFT code with r²SCAN, at the same k-point, on the structures that VASP relaxed: the perfect cell's and the defect's at charges of +4, +3, +2, +1, 0, −1 and −2, and also as the trapped electron distorts it. The elements' energies are our DFT code's too, as the chemical potentials are. The structures, the spins, the orbitals that decide which states count and the relaxation that follows a capture are VASP's. So are r²SCAN's own gap and band edges above.", "The level (+4/+2) takes more than one electron at once (negative U), and there the charge +3 lies 0.29 eV higher with its electron self-trapped (and its self-interaction taken out). The level (+1/−2) takes more than one electron at once, but there the charge 0 lies 0.03 eV higher and −1 lies 0.05 eV higher, so near that a negative U isn't shown.", "At a charge of +2, it has 2 O at 1.82 to 1.99 Å, and one Ca atom has moved 1.6 Å away from it. At a charge of +1, with one unpaired electron and 59% of the atoms' spin on one Ge, it has 2 O at 1.88 to 1.97 Å, and one Ca atom has moved 1.4 Å away from it. At a charge of +4, it has 6 O at 1.91 Å. At a charge of −2, it has 1 O at 1.83 Å, and one O atom has moved 1.3 Å off its site.", "At a charge of 0 it or the atoms near it can rearrange, but the best such structure that was found misses being stable by 0.03 eV where it comes nearest: it has 2 O at 1.76 to 1.98 Å, and one O atom has moved 1.3 Å off its site.", "These energies put the crystal 18 meV per atom above its competing phases of other formulas, which is within the functional's error, so it is taken as level with them, which narrows the chemical potentials' range or fixes them.", "The following capture's numbers are only for information, and aren't settled, since one of its two states is never stable. At a charge of +3 the defect can capture a hole from the valence-band top, which frees 3.23 eV. The atoms then move, by 1.8 amu^½ Å in mass-weighted distance, and give 1.89 eV to phonons, so the emission peaks at 1.34 eV. Of that relaxation, 0.50 eV is the correction for the cell's size, mostly for the ions' polarisation beyond it. The motion and its forces are only those within the cell. By the forces that set off that motion, the phonons' mean energy is 67 meV, and so the Huang–Rhys factor is 28. That makes the band 0.84 eV wide at half its height in the cold, and 0.90 eV at 300 K. The two states' parabolas cross 0.24 eV up, which is the classical barrier to capture without light. Any error in HSE06's gap passes into these energies. This capture is at the level (+4/+3), 3.23 eV above the valence-band top and 1.83 eV below the conduction-band bottom. That isn't among the levels above, since the state at a charge of +3 misses being stable by 0.29 eV where it comes nearest. In that state the electron traps itself. 37% of its orbital is on one Ge, with 56% in all on six O nearby. The Ge's 6 bonds to O, of 1.91 Å, lengthen by between 0.13 and 0.16 Å.", "With the Fermi level at the valence-band top, the formation energy is −4.65 eV at a charge of +3. By these runs that charge is never stable.", "O₂ is taken as no richer than at 1000 K and 1 bar, and all else is at 0 K. With the Fermi level less than 1.97 eV above the valence-band top its energy is below zero, so it would form until it had pushed the Fermi level back.", "The size correction reaches 3.6 eV, so the energy at a charge of +4 is less sure. Each charge's spin was chosen at a k-point that splits degenerate levels, and in PBEsol unless another came close there, so a higher one may be the true one. Only its likeliest places were calculated, so a lower one may have been missed. Only the nearest neighbours are listed, so longer bonds may be left out. HSE06 often makes so wide a gap too narrow, by a few tenths of an eV or, in the widest, by over 2 eV, so levels may lie further from one edge or both than is given, and one just inside the true gap may be missed. The edges' error also passes into the formation energies of charged states, and of those with a shallow or localised carrier."]}, "run_times": {"this_property": ["Our DFT code, r²SCAN single point, 10 runs: from 5 s (13 atoms, 60 k-points) to 1.9 min (79 atoms, 1 k-point, spin-polarised, charged cell) on 4 vCPUs (Intel Xeon), summing to 10 min.", "Our DFT code, HSE06 single point with band energies (13 atoms, 32 k-points, bands at 4 k-points): 42 s on 16 vCPUs (AMD EPYC).", "Our DFT code, r²SCAN single point with band energies (13 atoms, 135 k-points, bands at 4 k-points): 11 s on 4 vCPUs (AMD EPYC).", "Our DFT code, r²SCAN DFPT Γ-point phonons, permittivity and Born charges with their ground state (13 atoms, 60 k-points, further k-points of its own for the field's response): 46 s on 4 vCPUs (Intel Xeon 6975P-C).", "pydefect, finite-size charge corrections, 33 runs: 2 to 5 s each on 4 vCPUs (AMD EPYC), summing to 94 s.", "Our DFT code, r²SCAN single point with band energies (13 atoms, 135 k-points, bands at 16 k-points): 16 s on 4 vCPUs (Intel Xeon).", "Its runs, timed or not, include those on the perfect crystal, and any on an element, but not those behind its hull of competing phases."]}}